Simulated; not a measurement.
{"formula": "K3Sr2PuO6", "space_group": "C2/m", "property": "relaxed structure and formation energy", "method": {"name": "r²SCAN+U (U = 1 eV on Pu)", "program": "dft", "known_error": "On 18 oxides and halides of Np and Pu in our tests, each left out of the fit of its elements' energies, it missed measured formation enthalpies by 0.04 eV per atom on average, but, partly against estimated enthalpies, it put some halides 0.05 to 0.27 too low."}, "notes": ["A learned potential took the relaxation's first steps, and DFT finished it. No distortion of lower symmetry was looked for, except any that an order of spins or orbitals brings, so the crystal may be unstable against one.", "The values with spin–orbit coupling rest on a further run, with no atom moved and the spins started along c. All the others leave it out.", "The hull is built from a list of measured and predicted phases of these elements, in the same method. Most of those were relaxed by a learned potential and then loosely by DFT, which in a few left the potential's cell as it was.", "The energies of the metals with a U, and of O₂, F₂ and Cl₂, each have a shift that is fitted to measured formation enthalpies.", "The density takes Pu's mass number as 244.", "A label such as K1 counts that element's sites, in the structure's order.", "The formation energy is relative to bcc K, fcc Sr (ferromagnetic in r²SCAN, unlike the real metal; the moments lower that metal by about 8 meV per Sr atom), Pu's fitted energy and O₂'s fitted energy.", "Our list of phases has no other structure of this formula, so none was compared.", "The moments on plutonium are the spins alone, without the orbital moment, which opposes the spin and is usually as large or larger. The real moments on plutonium, and their order, may be quite different, or they may vanish.", "Plutonium has no stable isotope, so this crystal is radioactive.", "The formation energy isn't corrected for spin–orbit coupling.", "In our tests on NpO₂ and PuO₂, the gap in r²SCAN+U was 0.9 to 1.4 eV too narrow (against the measured gaps in McCleskey et al., J. Appl. Phys. 113, 013515, 2013).", "r²SCAN+U can choose the wrong magnetic order, or give one to a crystal that really has none."], "caution": "Some of these results are doubtful; see the notes after them.", "structure": {"cell": {"a": 6.264, "b": 10.842, "c": 6.526, "beta": 108.82}, "sites": [["K", "2a", 0, 0, 0], ["K", "4g", 0, 0.3329, 0], ["Sr", "4h", 0, 0.1667, 0.5], ["Pu", "2d", 0, 0.5, 0.5], ["O", "4i", 0.2745, 0, 0.6923], ["O", "8j", 0.2104, 0.3545, 0.6942]], "relaxed_in": "r²SCAN+U (U = 1 eV on Pu)", "before_relaxation": {"source": "a calculated one from the Alexandria database", "space_group": "C2/m", "cell": {"a": 6.309, "b": 10.927, "c": 6.602, "beta": 108.77}, "sites": [["K", "2a", 0, 0, 0], ["K", "4g", 0, 0.3351, 0], ["Sr", "4h", 0, 0.1669, 0.5], ["Pu", "2d", 0, 0.5, 0.5], ["O", "4i", 0.275, 0, 0.6901], ["O", "8j", 0.2094, 0.355, 0.6931]]}}, "values": {"formation_energy_eV_per_atom": -2.628, "energy_above_hull_meV_per_atom": 0, "band_gap_eV": 1.94, "gap_is_direct": true, "least_direct_gap_eV": 1.94, "density_g_per_cm3": 5.01, "volume_Å3_per_atom": 17.48, "magnetic_order": "ferromagnetic", "kind_of_order_is_decided_in_this_method": false, "net_moment_μB_per_formula_unit": 3.0, "band_gap_with_spin_orbit_eV": 1.94, "dimensions_of_bonding": 3, "is_polar": false, "nearest_neighbours_Å": {"Pu–O": 2.17, "Sr–O": 2.53, "K–O": 2.73}, "neighbours": {"K1": "6 O (4 at 2.73 and 2 at 3.04 Å) [KO₆ octahedron, uneven bonds, angles 71 to 109°]", "K2": "6 O (4 at 2.73 and 2 at 3.01 Å) [KO₆ octahedron, uneven bonds, angles 70 to 103°]", "Sr": "6 O (4 at 2.53 and 2 at 2.54 Å) [SrO₆ octahedron, angles 73 to 100°]", "Pu": "6 O (2 at 2.17 and 4 at 2.18 Å) [PuO₆ octahedron]", "O1": "1 Pu at 2.17 Å, 2 Sr at 2.53 Å and 3 K (2 at 2.73 and 1 at 3.04 Å)", "O2": "1 Pu at 2.18 Å, 2 Sr at 2.53 and 2.54 Å and 3 K (2 at 2.73 and 1 at 3.01 Å)"}, "shortest_distances_of_other_pairs_Å": {"K–K": 3.61, "Sr–Pu": 3.61, "Sr–Sr": 3.62, "K–Sr": 3.72, "K–Pu": 3.72}, "lowest_mixture_of_other_formulas": [{"formula": "K3PuO4", "space_group": "Cmmm", "share_of_atoms": 0.667, "formation_energy_eV_per_atom": -2.356, "structure_is_from": "OQMD"}, {"formula": "SrO", "space_group": "Fm-3m", "share_of_atoms": 0.333, "formation_energy_eV_per_atom": -3.05, "structure_is_from": "the Materials Project"}], "energy_above_that_mixture_meV_per_atom": -41}, "notes_on_the_results": {"notes": ["Another state ties with parallel spins, which are shown by convention.", "The lowest orders that were compared lie within 1 meV per magnetic atom of each other, so in this method the crystal would order only below about 10 K, if at all, unless other pairs of spins couple more strongly.", "Through its 6 O, Sr shares edges with 3 Sr and 3 Pu. Through its 6 O, Pu shares edges with 6 Sr. That count leaves out K.", "The relaxed crystal is itself among the listed phases, one from Alexandria.", "The magnetic order is undecided, since the lowest states are too close to rank with confidence.", "Occupations of the f shells' natural orbitals, out of 1 for each spin, with U = 1 eV on Pu: Pu, majority 0.99 × 3, 0.32, 0.31 × 2, 0.00 and minority 0.21, 0.19 × 2, 0.08, 0.07 × 2, 0.00. These 5f orbitals are found without spin–orbit coupling, which would mix them, so the real states are combinations of them.", "The electrons with a U may settle in several states, and this is the lowest that a search found in this cell.", "The band gap is direct, at the zone-boundary point k = (0.5, 0.5, −0.5). Both edges of the gap belong to the majority spin. The conduction bands are as low at the zone-boundary point k = (0, 1, 0.5), to within 0.01 eV. Here k is in the reciprocal axes of the conventional cell."]}, "run_times": {"relaxation_and_ground_state": ["The learned potential PET-OMat, first guess at the structure, which DFT may not use (12 atoms): 10 s on 4 vCPUs (AMD EPYC).", "r²SCAN+U single point, 10 runs: from 14 s (12 atoms, 3×3×3 k-mesh, spin-polarised, light settings) to 77 s (24 atoms, 24 k-points, spin-polarised, light settings) on 4 vCPUs (Intel Xeon), summing to 4.9 min.", "r²SCAN+U single point, 8 runs (spin-polarised): from 22 s (24 atoms, 30 k-points, light settings) to 70 s (24 atoms, 96 k-points) on 16 vCPUs (Intel Xeon), summing to 4.7 min.", "r²SCAN+U search for the lowest filling of the orbitals, 2 runs (12 atoms, 18 k-points, spin-polarised, light settings): 16 to 95 s each on 4 vCPUs.", "r²SCAN+U relaxation (12 atoms, 45 k-points, spin-polarised, 7 steps): 57 s on 16 vCPUs (Intel Xeon).", "r²SCAN+U single point with band energies, 2 runs (12 atoms, 192 k-points, spin-polarised): 49 s (bands at 28 k-points) and 64 s (bands at 84 k-points) on 16 vCPUs (Intel Xeon).", "r²SCAN+U single point with band energies (12 atoms, 30 k-points, bands at 14 k-points, spin-polarised): 27 s on 4 vCPUs (AMD EPYC).", "r²SCAN+U+SOC single point with band energies (12 atoms, 30 k-points, bands at 14 k-points): 65 s on 16 vCPUs (Intel Xeon).", "Together these used 2.8 vCPU-hours."]}}